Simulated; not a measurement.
{"formula": "ScZr9O20", "space_group": "P1", "property": "surface energy and work function", "of": {"face": "(1 -1 1)", "terminations": ["Zr5O10, with ScZr4O10 at 1.81 Å beneath it as cut", "ScZr4O10, with Zr5O10 at 1.81 Å beneath it as cut"]}, "method": {"name": "r²SCAN on a slab", "program": "dft", "known_error": "In our r²SCAN tests on four faces of Fe and Ni, work functions were 0.25 to 1.0 eV too low, and Fe's mean surface energy matched measurement; other magnets' are untested."}, "notes": ["The slab was started in the crystal's magnetic order, and no other was tried at the face.", "The surface stress is rough: in our test on one face of a metal, it went from 0.8 to 1.9 N/m with the mesh and the thickness.", "The cut breaks 19.2 Zr–O (2.06 to 2.48 Å) and 2.1 Sc–O (2.09 to 2.49 Å) bonds per nm², for the two new faces together.", "The slab's two sides differ, so its energy and stress are their means, and any pair of numbers is in the order of the terminations.", "The slab is bare and stoichiometric. A learned potential (PET-OMat) chose its cut and starting positions, from which r²SCAN relaxed it, with its middle held. A reconstruction may have been missed, and no other thickness was tried.", "The remaining notes are on the crystal's structure and ground state.", "Without a U, r²SCAN can turn an insulating oxide or halide with moments into a metal.", "r²SCAN can give a metal moments that are too large, or that the real one lacks, and can choose the wrong order."], "caution": "Some of these results are doubtful; see the notes after them.", "values": {"mean_surface_energy_J_per_m2": 1.38, "work_function_eV": null, "mean_tensile_surface_stress_averaged_over_directions_N_per_m": 3.1, "outer_atoms_move_out_from_slab_middle_A": [{"O": {"least": -0.07, "greatest": 0.28}, "Zr": {"least": -0.29, "greatest": -0.14}}, {"Zr": {"least": -0.29, "greatest": -0.16}, "Sc": -0.21, "O": {"least": -0.06, "greatest": 0.26}}]}, "structure": {"cell": {"a": 6.317, "b": 7.281, "c": 8.083, "alpha": 77.34, "beta": 75.37, "gamma": 72.56}, "sites": [["Sc", "1a", -0.0025, 0.0017, 0.0007], ["Zr", "1a", 0.0001, 0.4991, 0.9997], ["Zr", "1a", 0.198, 0.8005, 0.6092], ["Zr", "1a", 0.2003, 0.2989, 0.6042], ["Zr", "1a", 0.3889, 0.6061, 0.1983], ["Zr", "1a", 0.397, 0.0996, 0.1947], ["Zr", "1a", 0.6014, 0.8979, 0.8045], ["Zr", "1a", 0.6075, 0.3958, 0.8028], ["Zr", "1a", 0.7957, 0.1985, 0.3935], ["Zr", "1a", 0.7944, 0.7019, 0.3979], ["O", "1a", 0.0223, 0.6681, 0.1668], ["O", "1a", 0.0728, 0.2258, 0.1479], ["O", "1a", 0.1063, 0.076, 0.4662], ["O", "1a", 0.1841, 0.6225, 0.4424], ["O", "1a", 0.2178, 0.4818, 0.762], ["O", "1a", 0.291, 0.0171, 0.731], ["O", "1a", 0.319, 0.8822, 0.0592], ["O", "1a", 0.381, 0.4199, 0.0394], ["O", "1a", 0.4108, 0.2731, 0.362], ["O", "1a", 0.4753, 0.8244, 0.3409], ["O", "1a", 0.5203, 0.6747, 0.6605], ["O", "1a", 0.5821, 0.2282, 0.6352], ["O", "1a", 0.6117, 0.0879, 0.9556], ["O", "1a", 0.6794, 0.6187, 0.9413], ["O", "1a", 0.7057, 0.4814, 0.2653], ["O", "1a", 0.7774, 0.0161, 0.2392], ["O", "1a", 0.8126, 0.8778, 0.5622], ["O", "1a", 0.8867, 0.4246, 0.538], ["O", "1a", 0.9259, 0.279, 0.8583], ["O", "1a", 0.9764, 0.8208, 0.8432]], "relaxed_in": "r²SCAN", "starting_structure": "a calculated one from the Materials Project", "slab": {"atoms": 120, "thickness_A": 14.5, "surface_cell": {"a": 8.91, "b": 10.98, "gamma": 73.4}}}, "ground_state": {"method": "r²SCAN", "program": "dft", "energy_above_hull_meV_per_atom": 74, "magnetic_order": "ferromagnetic", "kind_of_order_is_decided_in_this_method": false}, "notes_on_the_results": {"notes": ["The crystal has next to no gap, but the slab has one of 0.81 eV, and its Fermi level is taken at the middle of that. So its levels are unreliable, and aren't given as values.", "By its gap, even the slab's middle seems to have lost the crystal's carriers. So the surface energy and stress may depend on the slab's thickness, and needn't be a thick crystal's.", "The remaining notes are on the crystal's structure and ground state.", "The magnetic order is undecided, since the lowest states are too close to rank with confidence.", "The ground state's Fermi level lies about 0.2 eV below a gap of about 4.4 eV, with 1 hole between them for every 30 atoms. A functional without exact exchange, or a high symmetry, can spread out a carrier that the real crystal traps."]}, "run_times": {"this_property": ["The learned potential PET-OMat, first guess at the structure, which DFT may not use (30 atoms): 15 s on 4 vCPUs (AMD EPYC).", "The learned potential PET-OMat, screening and relaxations of candidate slabs, 6 runs: from 10 s (at most 96 atoms) to 8.0 min (at most 96 atoms, 8 faces) on 16 vCPUs (AMD EPYC), summing to 22 min.", "r²SCAN relaxation in a fixed cell, 4 runs (spin-polarised, cell with vacuum): from 15 min (90 atoms, 25 k-points, 13 steps) to 29 min (120 atoms, 20 k-points, 19 steps) on 16 vCPUs (AMD EPYC), summing to 83 min.", "r²SCAN single point, 7 runs (spin-polarised): from 5.0 min (30 atoms, 637 k-points) to 12 min (120 atoms, 35 k-points, cell with vacuum) on 16 vCPUs (AMD EPYC), summing to 52 min.", "r²SCAN single point with band energies, 3 runs (spin-polarised, cell with vacuum): from 8.7 min (90 atoms, 49 k-points, bands at 20 k-points) to 16 min (120 atoms, 35 k-points, bands at 17 k-points) on 16 vCPUs (AMD EPYC), summing to 35 min.", "Together these used 51 vCPU-hours.", "These runs were for 4 cuts of its faces together."]}}